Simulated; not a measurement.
{"title": "Selective deposition: a molecule's loss from a full layer of butanal on bare TiN(100), by H₂ [hydrogen]", "notation": "A star marks what is bound to the surface. Where an atom or a bond is called the face's, it may be the layer's.", "scope": "Only a few sorts of loss were searched, and “the by-product” is whatever leaves the layer. The co-reactant has to react within the layer. Any that splits elsewhere on the metal and diffuses in is left out. No other isomer of what leaves was searched.", "series": [{"series": "Selective deposition: a molecule's loss from a layer of butanal on each surface, by H₂ [hydrogen]", "what_changes": "the surface"}, {"series": "Selective deposition: a molecule's loss from a layer of each inhibitor on bare TiN(100), by H₂ [hydrogen]", "what_changes": "the inhibitor"}, {"series": "Selective deposition: a molecule's loss from a layer of butanal on bare TiN(100), by each co-reactant", "what_changes": "the co-reactant"}], "method": {"slab": "The slab was cut from the bulk crystal, with 4 atomic layers. The lowest 2 are held at the bulk's places. Its pattern was then repeated in a wider cell. It carries a layer of C₄H₇O from butanal, held by O–Ti bonds (butanal → C₄H₇O* + ½ H₂), with 10 in the cell, or 5.6 per nm². Learned potentials proposed that packing, and it's full by our own criterion. For each sort of loss up to three molecules were tried, from the half that the potential finds better held (or the nearest pairs, for a disulfide), and the easiest is given. A weaker one may go sooner, and the last ones later. For this record DFT relaxed all but the 80 held atoms of the slab's 280 (Ti₈₀C₄₀H₇₀N₈₀O₁₀), in a periodic cell of 13.36 by 13.36 Å at 90° (1.78 nm²) that is 30 Å high.", "dft": "Plane-wave PAW DFT, with a cutoff of 540 eV (around which the plane waves fade out), a 2×2 mesh of k-points shifted from Γ by 0.5 and 0.5 of a step, Gaussian smearing of 0.2 eV and a dipole correction. Each gas is one molecule in a box, at the same cutoff. Structures were converged on r²SCAN+rVV10's own forces, to 0.03 eV/Å unless a doubt says otherwise, by our optimiser, in which a learned potential only chooses the next point. Each energy is then a single point with a search for lower electronic states, magnetic ones included. The values in optB88-vdW, rev-vdW-DF2 and RPBE are such single points on r²SCAN+rVV10's structures, and not those methods' own minima or saddles. RPBE has no dispersion term, so can put a state that dispersion binds, as it does a large adsorbed molecule, far too high.", "search_for_poses": "The bound state is the lowest unreacted one that the searches for reactions met, so only places near the reacting sites were tried.", "search_for_reactions": "The sorts of reaction were chosen by rule, from the molecule's groups and the face's sites. Each was searched with the potential PET-MAD (PET-MAD-S 1.6, learned from r²SCAN without spin), with D3(BJ) added, from many docked starts at a few sites of each kind, by climbing from half-made bonds and by driving them. DFT followed the likeliest paths of the likeliest sorts, going by their tops and by how firmly their products are held. A product is its own path's, and a lower one may lie at another site. A saddle has a negative curvature in DFT, and was followed down on both sides. No barrier was searched for between the gas, the bound state and a path's own start. A lower path, or another reaction altogether, may exist.", "warnings": "The optimiser's points go through the program's interface for dynamics, which can warn of a trajectory's energy whenever the search jumps to an unrelated structure. A real change of electronic state at a given structure shows against its single point, and is then listed as a doubt.", "states": "All of these are r²SCAN+rVV10's, unless a key names another method. An atom's number is its place in the cell, and a bonded neighbour is any atom within about 1.3 times the sum of the covalent radii, which at a saddle can be a mere contact. Energies count from the surface before the step, with any arriving gas far away. An imaginary wavenumber is from DFT's curvature along a direction that the optimiser's model gave, so its size is a lower limit. Where a molecule has no bound empty level, its LUMO is a state of its box. A d band's centre is taken from 10 eV below the Fermi level to 5 eV above. The dipole is the whole cell's, and is positive where its positive end is on top. Lists of vibrations hold the other atoms still, and so can give a smaller imaginary one. Positions are those of the molecule and the atoms that hold it, with the vacuum along +z."}, "known_errors": ["This method's transition states missed our check against measurements: r²SCAN+rVV10 put 18 of 19, mostly of small molecules on silicon and metals, lower against the gas than experiments do, and was off by 0.38 eV on average (76% of their mean size, or 3.7 decades in a rate at 250 °C), and rev-vdW-DF2 by 0.30 eV (59%). A second check judged r²SCAN+rVV10's mean errors by pass marks that we fixed beforehand. Its measurements are mostly of small molecules, and its desorptions mostly of weakly bound ones, near 200 K. The 55 free-energy barriers to desorption from metals were 22% off, mostly too high, which passes, but is no better than guessing one value for all (rev-vdW-DF2 was 30% off, mostly too low, and misses). Without Au and Ag r²SCAN+rVV10's error is 32%, which would miss. The 31 on bare oxides and graphite were 18% off, which passes (rev-vdW-DF2 was 29% off, and misses). The 20 prefactors of desorption were 1.5 decades off, mostly too high, which only just passes, but is no better than guessing one value for all. The 16 free-energy barriers to a first reaction on metals were 26% off, mostly too low, which misses (rev-vdW-DF2 was 26% off, mostly too low, and misses). The 14 free-energy barriers to a layer's decomposition on metals were 51% off, mostly too high, which misses, and is no better than guessing one value for all (rev-vdW-DF2 was 50% off, and misses). The worst was four times too high, in a perfect layer that left its fragments no free site, and 3 more layers gave no value. The 10 chances that a precursor reacts at a collision were 4.2 decades off, too high in 8, which misses, and is no better than guessing one value for all (rev-vdW-DF2 was 4.0 decades off, too high in 8, and misses). About half of those references are our estimates from the dose that saturates a face, whereas the calculation is for its best site. The 12 chances that H₂ or CH₄ reacts at a collision with a metal were 1.6 decades off, too high in 12, which passes (rev-vdW-DF2 was 1.0 decades off, too high in 10, and passes). The 43 full layers' densities were 27% off, which misses. On metals the outcome was right for 42 of 43 molecules that react on heating, and 18 of 27 that leave whole, which misses. Another 5 of its slowest cases hadn't ended. No rate was checked for a precursor of Mo, Ru or Hf, on a native oxide, or for any precursor on a layer.", "Outside the rates, energies are electronic ones, extrapolated to no smearing, with no zero-point, thermal or entropy terms and no spin–orbit coupling. They hold for this slab and coverage, and the slab's size wasn't varied for this case.", "The layer is one small, perfect patch, and its neighbours' rearranging adds noise to every energy. A molecule beside a gap, a step or an earlier loss may go much sooner. One that has made further bonds to the face or to its neighbours, which this layer leaves out, may go much later.", "These are calculated steps on ideal slabs, and no forecast of whether or where a film grows, even where the methods agree. A rule that we built on such steps called 22 of 50 published cases of selective deposition rightly (44%), where always saying “no selectivity” gets 25."], "doubts": ["Some of these results are doubtful; see the notes after them."], "binding": {"value": {"quantity": "adsorption energy, which is negative where it binds. With its sign turned it's the barrier to desorption, if none lies in the way of adsorption", "eV": {"r²SCAN+rVV10": -0.12, "optB88-vdW": -0.08, "rev-vdW-DF2": -0.05, "RPBE": 0.39}, "agreement": "The slab's 3 methods with dispersion agree on the sign, and span 0.07 eV, or 58% of r²SCAN+rVV10's value. RPBE, without dispersion, has the opposite sign to r²SCAN+rVV10."}, "held_by": "no bond or hydrogen bond, going by distances", "shortest_distances_Å": {"its H to the face's Ti": 2.08}, "states": {"the surface alone": {"bonded_neighbours_Å": {"Ti132": "N112 1.98, N150 2.10, N156 2.11, N155 2.12, N149 2.12"}, "bader_charges_e": {"Ti132": 1.86}, "work_function_eV": 3.61, "d_band_centres_from_the_fermi_level_eV": {"Ti132": 0.6}, "dipole_e_Å": -1.11}, "the free molecule": {"bonded_neighbours_Å": {"H281": "H282 0.74", "H282": "H281 0.74"}, "bader_charges_e": {"H281": 0.0, "H282": 0.0}, "homo_lumo_gap_eV": {"r²SCAN+rVV10": 10.91}}, "the bound molecule": {"bonded_neighbours_Å": {"Ti132": "N112 2.03, N150 2.10, N156 2.12, N155 2.14, N149 2.14, H282 2.08, H281 2.11", "H281": "H282 0.76, Ti132 2.11", "H282": "H281 0.76, Ti132 2.08"}, "bader_charges_e": {"Ti132": 1.84, "H281": 0.01, "H282": -0.02, "sum over the atoms from the gas": 0.0}, "work_function_eV": 3.63, "dipole_e_Å": -1.13}}, "vibrations": {"method": "r²SCAN+rVV10, harmonic, with imaginary wavenumbers written as negative", "moving_atoms": "H2", "zero_point_energy_less_the_reactants_eV": 0.15, "wavenumbers_per_cm": [4080, 1037, 731, 429, 350, 262]}, "positions_Å": "N112 10.68 12.02 10.21; Ti132 10.71 12.04 12.25; N149 8.68 12.71 12.32; N150 11.35 14.04 12.35; N155 10.02 10.02 12.30; N156 12.71 11.36 12.32; H281 11.09 12.06 14.32; H282 10.37 11.81 14.28"}, "reactions": [{"sort": "the group's replacement by the co-reactant", "equation": "C₄H₇O* + H₂ → butanal + H*", "reacting_bonds": {"where_the_path's_search_began": "at a Ti atom bonded to two C and five N, for the first molecule that was tried", "bonds_to_form": ["H282–C175"], "bonds_to_break": ["H281–H282"], "pairs_that_the_search_drew_together": ["H281–Ti127"], "bonds_free_to_break_or_stay": ["C175–Ti127", "C176–Ti127", "O177–Ti139"]}, "outcome": "One saddle was found on the path.", "values": [{"quantity": "barrier, from the bound molecule to the highest saddle", "eV": {"r²SCAN+rVV10": 0.85, "optB88-vdW": 0.84, "rev-vdW-DF2": 0.8, "RPBE": 0.72}, "agreement": "The slab's 3 methods with dispersion span 0.05 eV, or 6% of r²SCAN+rVV10's value."}, {"quantity": "energy of the highest saddle, from the reactants apart", "eV": {"r²SCAN+rVV10": 0.73, "optB88-vdW": 0.76, "rev-vdW-DF2": 0.76, "RPBE": 1.11}, "agreement": "The slab's 3 methods with dispersion agree on the sign, and span 0.03 eV, or 4% of r²SCAN+rVV10's value. RPBE, without dispersion, has the same sign as r²SCAN+rVV10."}, {"quantity": "reaction energy with all the products on the surface, from the reactants apart", "eV": {"r²SCAN+rVV10": 0.52, "optB88-vdW": 0.53, "rev-vdW-DF2": 0.58, "RPBE": 0.89}, "agreement": "The slab's 3 methods with dispersion agree on the sign, and span 0.06 eV, or 12% of r²SCAN+rVV10's value. RPBE, without dispersion, has the same sign as r²SCAN+rVV10."}, {"quantity": "reaction energy with the by-product in the gas, from the reactants apart", "eV": {"r²SCAN+rVV10": 1.76, "optB88-vdW": 1.75, "rev-vdW-DF2": 1.54, "RPBE": -0.27}, "agreement": "The slab's 3 methods with dispersion agree on the sign, and span 0.22 eV, or 12% of r²SCAN+rVV10's value. RPBE, without dispersion, has the opposite sign to r²SCAN+rVV10."}, {"quantity": "desorption energy of the by-product, which includes the surface's relaxation afterwards, with no barrier searched for", "eV": {"r²SCAN+rVV10": 1.24, "optB88-vdW": 1.22, "rev-vdW-DF2": 0.96, "RPBE": -1.16}, "agreement": "The slab's 3 methods with dispersion agree on the sign, and span 0.28 eV, or 23% of r²SCAN+rVV10's value. RPBE, without dispersion, has the opposite sign to r²SCAN+rVV10."}], "states": [{"state": "the path's start", "is": "a minimum", "energy_eV": -0.03, "lengths_Å": {"H282–C175": 3.18, "H281–H282": 0.76, "H281–Ti127": 3.52, "C175–Ti127": 2.59, "C176–Ti127": 2.88, "O177–Ti139": 1.96}, "other_bonds_since_the_reactants": "Ti133–H281 formed"}, {"state": "the saddle", "is": "a saddle", "energy_eV": 0.73, "lengths_Å": {"H282–C175": 1.37, "H281–H282": 1.04, "H281–Ti127": 3.24, "C175–Ti127": 3.01, "C176–Ti127": 3.65, "O177–Ti139": 2.02}, "angles_deg": {"H281–H282–C175": 171, "Ti127–C175–H282": 71}, "imaginary_wavenumber_per_cm": 953, "bonded_neighbours_Å": {"Ti127": "N107 1.99, N149 2.09, N145 2.10, N144 2.10, N150 2.13", "Ti139": "O177 2.02, N145 2.10, N144 2.11, N141 2.11, N119 2.11, N142 2.13", "C175": "H183 1.10, H282 1.37, C176 1.41, C174 1.52", "C176": "H184 1.10, O177 1.26, C175 1.41", "O177": "C176 1.26, Ti139 2.02", "H281": "Ti133 1.92", "H282": "C175 1.37"}, "bader_charges_e": {"Ti127": 1.87, "Ti139": 1.99, "C175": -0.12, "C176": 0.85, "O177": -1.25, "H281": -0.39, "H282": 0.22}, "work_function_eV": 3.57, "dipole_e_Å": -1.08, "other_bonds_since_the_reactants": "Ti133–H281 formed"}, {"state": "the path's end", "is": "a minimum", "energy_eV": 0.52, "lengths_Å": {"H282–C175": 1.12, "H281–H282": 1.74, "H281–Ti127": 3.35, "C175–Ti127": 3.05, "C176–Ti127": 3.75, "O177–Ti139": 2.1}, "bonded_neighbours_Å": {"Ti127": "N107 1.98, N149 2.08, N145 2.10, N144 2.10, N150 2.13", "Ti139": "N119 2.08, N145 2.10, N144 2.11, N141 2.11, N142 2.13, O177 2.10", "C175": "H183 1.10, H282 1.12, C176 1.48, C174 1.52", "C176": "H184 1.10, O177 1.23, C175 1.48", "O177": "C176 1.23, Ti139 2.10", "H281": "Ti133 1.76", "H282": "C175 1.12"}, "bader_charges_e": {"Ti127": 1.88, "Ti139": 1.95, "C175": -0.06, "C176": 0.95, "O177": -1.24, "H281": -0.49, "H282": 0.11}, "work_function_eV": 3.51, "dipole_e_Å": -1.01, "other_bonds_since_the_reactants": "Ti133–H281 formed"}, {"state": "the surface after the step", "is": "a minimum", "lengths_Å": {"H281–Ti127": 3.26}, "bonded_neighbours_Å": {"Ti127": "N107 1.97, N149 2.08, N145 2.09, N144 2.10, N150 2.12", "Ti139": "N119 1.97, N145 2.08, N141 2.10, N142 2.10, N144 2.10", "H281": "Ti133 1.74"}, "bader_charges_e": {"Ti127": 1.89, "Ti139": 1.88, "H281": -0.48}, "work_function_eV": 3.77, "dipole_e_Å": -1.26, "other_bonds_since_the_reactants": "Ti133–H281 formed"}, {"state": "the leaving gas", "is": "a molecule of C₄H₈O", "lengths_Å": {"H282–C175": 1.1}, "bonded_neighbours_Å": {"C175": "H282 1.10, H183 1.10, C176 1.50, C174 1.52", "C176": "H184 1.11, O177 1.20, C175 1.50", "O177": "C176 1.20", "H282": "C175 1.10"}, "bader_charges_e": {"C175": 0.01, "C176": 1.07, "O177": -1.17, "H282": 0.01}, "homo_lumo_gap_eV": {"r²SCAN+rVV10": 4.53}}], "vibrations_at_its_top": {"method": "r²SCAN+rVV10, harmonic, with imaginary wavenumbers written as negative", "moving_atoms": "C4H10O", "zero_point_energy_less_the_reactants_eV": 0.06, "wavenumbers_per_cm": [3109, 3084, 3068, 3024, 3016, 3013, 3009, 2948, 1635, 1488, 1484, 1468, 1437, 1410, 1395, 1375, 1366, 1349, 1281, 1250, 1188, 1161, 1141, 1095, 1033, 982, 959, 935, 825, 793, 776, 601, 582, 450, 363, 337, 319, 253, 212, 180, 151, 132, 109, 86, -952]}, "positions_Å": {"the saddle": "N107 9.35 1.33 10.23; N119 8.02 4.01 10.24; Ti127 9.33 1.34 12.22; Ti133 12.01 2.63 12.31; Ti139 8.02 3.98 12.35; N141 6.03 4.68 12.31; N142 8.68 6.00 12.28; N144 7.34 1.98 12.34; N145 10.01 3.32 12.27; N149 8.69 -0.65 12.33; N150 11.34 0.65 12.32; C173 8.78 1.10 17.40; C174 9.91 1.39 16.42; C175 9.47 2.06 15.13; C176 8.81 3.30 15.25; O177 8.14 3.89 14.37; H178 9.16 0.62 18.30; H179 8.04 0.44 16.95; H180 8.27 2.02 17.70; H181 10.65 2.04 16.90; H182 10.43 0.46 16.17; H183 8.97 1.36 14.44; H184 8.93 3.84 16.20; H281 11.64 2.49 14.19; H282 10.67 2.37 14.53", "the surface after the step": "N107 9.35 1.33 10.24; N119 8.02 4.02 10.23; Ti127 9.33 1.34 12.22; Ti133 12.00 2.65 12.38; Ti139 8.02 3.99 12.20; N141 6.04 4.68 12.30; N142 8.67 5.99 12.28; N144 7.36 2.01 12.39; N145 9.99 3.33 12.28; N149 8.70 -0.64 12.33; N150 11.34 0.65 12.31; H281 11.71 2.55 14.10"}}], "rates": {"about": "Rates are by transition-state theory, from each named method's energies on r²SCAN+rVV10's structures, with a value for each temperature. The spread is the range of the methods' logarithms. rev-vdW-DF2 and optB88-vdW are close kin, so their agreement shows little. Gases are ideal, with their translation, rigid rotation, symmetry number and spin. Calculated vibrations are r²SCAN+rVV10's harmonic ones, of the whole molecule and of the surface's light atoms that it engages. A small imaginary one counts as real, and any under 50 cm⁻¹ is raised to that. Every site is taken to cover 0.2 nm², to match the calculated one, to ignore its neighbours and to trap each molecule that strikes it while it's empty. Desorption follows from that by detailed balance. “At once” marks a constant over kT/h, about 10¹³ s⁻¹, where this theory fails and no spread is given. A reaction's rate is how fast an unreacted site is converted for good, if that were its only reaction. A layer's group that leaves as a molecule counts as lost only once it's in the gas. The rate includes the wait for a molecule, so it can't exceed the collisions, and methods that all reach that limit may still differ on the barrier. Tunnelling, other conformers and a weakly bound molecule's free gliding are left out, so the spread isn't the whole error. These are single steps on an ideal face, and not rates of growth.", "celsius": [150, 250, 350, 450], "gas_pressure_Pa": 10, "log10_collisions_with_a_site_per_second": [5.3, 5.2, 5.2, 5.1], "the_whole_molecule": {"vibrations": "calculated", "entropy_of_adsorption_J_per_mol_K_at_250_C_and_1_bar": -113, "desorption": {"log10_rate_constant_per_second": {"r²SCAN+rVV10": ["at once", "at once", "at once", "at once"], "rev-vdW-DF2": ["at once", "at once", "at once", "at once"], "optB88-vdW": ["at once", "at once", "at once", "at once"]}}, "log10_share_of_sites_taken_if_it_did_not_react": {"r²SCAN+rVV10": [-9.6, -9.7, -9.7, -9.7], "rev-vdW-DF2": [-10.5, -10.4, -10.3, -10.3], "optB88-vdW": [-10.1, -10.1, -10.0, -10.0], "spread": [0.9, 0.7, 0.6, 0.6]}}, "reactions": [{"equation": "C₄H₇O* + H₂ → butanal + H*", "vibrations": "calculated", "over_its_transition_state_from_the_bound_molecule": {"log10_prefactor_per_second_at_250_C": 12.5, "arrhenius_activation_energy_eV_at_250_C": {"r²SCAN+rVV10": 0.75, "rev-vdW-DF2": 0.7, "optB88-vdW": 0.74}, "log10_rate_constant_per_second": {"r²SCAN+rVV10": [3.5, 5.3, 6.4, 7.2], "rev-vdW-DF2": [4.1, 5.7, 6.8, 7.6], "optB88-vdW": [3.7, 5.4, 6.5, 7.3], "spread": [0.6, 0.4, 0.4, 0.4]}}, "log10_reverse_rate_constant_per_second": {"r²SCAN+rVV10": [11.8, 12.0, 12.2, 12.3], "rev-vdW-DF2": [12.1, 12.3, 12.4, 12.5], "optB88-vdW": [11.6, 11.9, 12.0, 12.2], "spread": [0.5, 0.4, 0.4, 0.3]}, "desorption_of_its_by_product": {"log10_prefactor_per_second_at_250_C": 19.0, "arrhenius_activation_energy_eV_at_250_C": {"r²SCAN+rVV10": 1.14, "rev-vdW-DF2": 0.87, "optB88-vdW": 1.12}, "log10_rate_constant_per_second": {"r²SCAN+rVV10": [5.4, 8.0, 9.8, 11.0], "rev-vdW-DF2": [8.7, 10.6, 12.0, 12.9], "optB88-vdW": [5.6, 8.2, 9.9, 11.1], "spread": [3.3, 2.6, 2.2, 1.9]}}, "log10_chance_that_a_colliding_molecule_reacts_before_it_leaves": {"r²SCAN+rVV10": [-17.7, -13.6, -10.9, -8.9], "rev-vdW-DF2": [-15.1, -11.5, -9.3, -8.0], "optB88-vdW": [-17.6, -13.6, -10.8, -8.9], "spread": [2.6, 2.1, 1.6, 0.9]}, "log10_rate_per_site_per_second": {"r²SCAN+rVV10": [-12.5, -8.4, -5.7, -3.8], "rev-vdW-DF2": [-9.9, -6.3, -4.1, -2.8], "optB88-vdW": [-12.4, -8.3, -5.7, -3.8], "spread": [2.6, 2.1, 1.6, 1.0]}}]}, "notes_on_the_results": {"doubts": ["The layer is crowded, in that its weakest molecule gains 0.4 eV less than a lone one in r²SCAN+rVV10. Any one molecule's loss can relieve that, so a fast loss may only thin the layer."]}, "run_times": ["r²SCAN+rVV10 relaxation, with the learned potential PET-MAD choosing the steps, 6 runs (269 to 282 atoms): 374 to 992 s each on 32 vCPUs (AMD EPYC, Intel Xeon).", "r²SCAN+rVV10 single point, with a search for lower electronic states, 9 runs (269 to 282 atoms): 759 to 2,223 s each on 32 vCPUs (AMD EPYC, Intel Xeon).", "r²SCAN+rVV10 relaxation of a molecule in the DFT code, with the learned potential PET-MAD choosing the steps, 2 runs (2 to 13 atoms): 13 to 72 s each on 8 vCPUs (AMD EPYC, Intel Xeon).", "r²SCAN+rVV10 single point of a molecule in the DFT code, with a search for lower electronic states, 2 runs (2 to 13 atoms): 18 to 35 s each on 8 vCPUs (AMD EPYC).", "search for the step's paths with the learned potential PET-MAD and D3(BJ) (282 atoms): 7,895 s on 32 vCPUs (AMD EPYC).", "r²SCAN+rVV10 search for saddles and their ends in the DFT code, with the learned potential PET-MAD choosing the steps (282 atoms): 5,445 s on 32 vCPUs (AMD EPYC).", "anneals by molecular dynamics, and relaxations with a learned potential, and not DFT (269 atoms): 58 s on one shared H100.", "rev-vdW-DF2 single point of a molecule in the DFT code, with a search for lower electronic states, 2 runs (2 to 13 atoms): 10 to 30 s each on 8 vCPUs (AMD EPYC, Intel Xeon).", "optB88-vdW single point of a molecule in the DFT code, with a search for lower electronic states, 2 runs (2 to 13 atoms): 10 to 34 s each on 8 vCPUs (AMD EPYC, Intel Xeon).", "RPBE single point of a molecule in the DFT code, with a search for lower electronic states, 2 runs (2 to 13 atoms): 6 to 18 s each on 8 vCPUs (AMD EPYC, Intel Xeon).", "rev-vdW-DF2 single point, with a search for lower electronic states (280 atoms): 626 s on 32 vCPUs (Intel Xeon).", "optB88-vdW single point, with a search for lower electronic states (280 atoms): 386 s on 32 vCPUs (AMD EPYC).", "RPBE single point, with a search for lower electronic states (280 atoms): 418 s on 32 vCPUs (Intel Xeon).", "rev-vdW-DF2 single points on 4 structures in the DFT code, with a search for lower electronic states (282 atoms): 1,229 s on 32 vCPUs (Intel Xeon).", "optB88-vdW single points on 4 structures in the DFT code, with a search for lower electronic states (282 atoms): 1,855 s on 32 vCPUs (AMD EPYC).", "RPBE single points on 4 structures in the DFT code, with a search for lower electronic states (282 atoms): 1,851 s on 32 vCPUs (AMD EPYC).", "r²SCAN+rVV10 force constants by finite differences in the DFT code, 8 runs (269 to 282 atoms): 402 to 16,055 s each on 32 vCPUs (AMD EPYC, Intel Xeon).", "r²SCAN+rVV10 force constants by finite differences in the DFT code, 2 runs (2 to 13 atoms): 25 to 639 s each on 8 vCPUs (AMD EPYC, Intel Xeon)."]}